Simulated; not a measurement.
{"formula": "CsPbMoF6", "space_group": "Imma", "property": "relaxed structure and formation energy", "method": {"name": "r²SCAN+U (U = 2.7 eV on Mo)", "program": "dft", "known_error": "On oxides and halides with a U in our tests, it missed measured formation enthalpies by 0.03 eV per atom and volumes by 1% on average. Its competing phases and elements may have used any of our builds. Put on one zero, their energies agreed within 0.13 meV per atom in nine of ten, but about one magnetic run in fifty ended in another state."}, "notes": ["The values with spin–orbit coupling rest on a further run, with no atom moved and the spins started along c. All the others leave it out. In our tests on four compounds of Pb, formation energies lay 0.12 eV per atom below measured enthalpies on average without the coupling, and 0.03 below with it.", "The hull is built from a list of measured and predicted phases of these elements, in the same method. Most of those were relaxed by a learned potential and then loosely by DFT, which in a few left the potential's cell as it was.", "The energies of the metals with a U, and of O₂, F₂ and Cl₂, each have a shift that is fitted to measured formation enthalpies.", "In our tests on fluorides of Cr and Co, the method favoured the metal's higher valence by about 0.2 eV per metal atom, which bears on the energy above the hull.", "A label such as F1 counts that element's sites, in the structure's order.", "The formation energy is relative to bcc Cs, fcc Pb, Mo's fitted energy and F₂'s fitted energy.", "Our list of phases has no other structure of this formula, so none was compared.", "The gap in r²SCAN+U may be too narrow, but a U on Mo or W can also open a gap in a crystal that is really a metal.", "r²SCAN+U can choose the wrong magnetic order, or give one to a crystal that really has none."], "caution": "Some of these results are doubtful; see the notes after them.", "structure": {"cell": {"a": 7.768, "b": 8.198, "c": 10.881}, "sites": [["Cs", "4e", 0, 0.25, 0.5991], ["Pb", "4a", 0, 0, 0], ["Mo", "4c", 0.25, 0.25, 0.25], ["F", "4e", 0, 0.25, 0.1821], ["F", "4e", 0, 0.25, 0.8852], ["F", "16j", 0.2232, 0.074, 0.3823]], "relaxed_in": "r²SCAN+U (U = 2.7 eV on Mo)", "before_relaxation": {"source": "a calculated one from the Alexandria database", "space_group": "Imma", "cell": {"a": 7.999, "b": 8.281, "c": 11.122}, "sites": [["Cs", "4e", 0, 0.25, 0.6027], ["Pb", "4a", 0, 0, 0], ["Mo", "4c", 0.25, 0.25, 0.25], ["F", "4e", 0, 0.25, 0.1906], ["F", "4e", 0, 0.25, 0.8872], ["F", "16j", 0.2286, 0.0719, 0.3824]]}}, "values": {"formation_energy_eV_per_atom": -2.792, "energy_above_hull_meV_per_atom": 19, "band_gap_eV": 3.19, "gap_is_direct": false, "least_direct_gap_eV": 3.33, "density_g_per_cm3": 5.27, "volume_Å3_per_atom": 19.25, "magnetic_order": "ferromagnetic", "kind_of_order_is_decided_in_this_method": false, "net_moment_μB_per_formula_unit": 3.0, "formation_energy_with_spin_orbit_eV_per_atom": -2.749, "band_gap_with_spin_orbit_eV": 2.95, "dimensions_of_bonding": 3, "is_polar": false, "nearest_neighbours_Å": {"Mo–F": 2.05, "Pb–F": 2.4, "Cs–F": 3.11}, "neighbours": {"Cs": "9 F (1 at 3.11, 4 at 3.18 and 4 at 3.26 Å) [2 more F at 3.89 Å]", "Pb": "8 F (2 at 2.40, 4 at 2.58 and 2 at 2.85 Å)", "Mo": "6 F (4 at 2.05 and 2 at 2.08 Å) [MoF₆ octahedron, angles 81 to 99°]", "F1": "2 Mo at 2.08 Å (138° apart) and 2 Pb at 2.85 Å", "F2": "2 Pb at 2.40 Å (117° apart) and 1 Cs at 3.11 Å", "F3": "1 Mo at 2.05 Å, 1 Pb at 2.58 Å (Mo–F–Pb 116°) and 2 Cs at 3.18 and 3.26 Å"}, "shortest_distances_of_other_pairs_Å": {"Mo–Mo": 3.88, "Pb–Mo": 3.92}, "lowest_mixture_of_other_formulas": [{"formula": "CsMoF4", "space_group": "P2_1/c", "share_of_atoms": 0.667, "formation_energy_eV_per_atom": -2.93, "structure_is_from": "Alexandria"}, {"formula": "PbF2", "space_group": "Fm-3m", "share_of_atoms": 0.333, "formation_energy_eV_per_atom": -2.571, "structure_is_from": "the Materials Project"}], "energy_above_that_mixture_meV_per_atom": 19}, "notes_on_the_results": {"notes": ["DFT reaches this structure both by itself and after a learned potential has taken the relaxation's first steps. No distortion of lower symmetry was looked for, except any that an order of spins or orbitals brings, so the crystal may be unstable against one.", "Another state ties with parallel spins, which are shown by convention.", "Through its 8 F, Pb shares edges with 2 Pb and 4 Mo. Through its 6 F, Mo shares edges with 4 Pb, and corners with 2 Mo (Mo–F–Mo 138°). That count leaves out Cs.", "The magnetic order is undecided, since the lowest states are too close to rank with confidence.", "The gap depends on the order: in r²SCAN+U and on the same k-points, another state, with opposed spins and no net moment, has a gap that is 0.14 eV wider.", "Occupations of the d shells' natural orbitals, out of 1 for each spin, with U = 2.7 eV on Mo: Mo, majority 0.99, 0.98 × 2, 0.25, 0.21 and minority 0.22, 0.19, 0.11, 0.08 × 2.", "The band gap is indirect, from Γ to the zone-boundary point k = (0, 0, 1). Both edges of the gap belong to the majority spin. The least direct gap within one spin lies at the zone-boundary point k = (0, 0, 1). Here k is in the reciprocal axes of the conventional cell."]}, "run_times": {"relaxation_and_ground_state": ["The learned potential PET-MAD, first guess at the structure, which DFT may not use (18 atoms): 16 s on 4 vCPUs (AMD EPYC).", "r²SCAN+U single point, 9 runs: from 9 s (18 atoms, 3×3×3 k-mesh, light settings) to 40 s (36 atoms, 12 k-points, spin-polarised, light settings) on 4 vCPUs (Intel Xeon), summing to 3.4 min.", "r²SCAN+U single point, 6 runs (spin-polarised): from 13 s (36 atoms, 16 k-points, light settings) to 57 s (36 atoms, 64 k-points) on 16 vCPUs (Intel Xeon), summing to 2.6 min.", "r²SCAN+U relaxation, 2 runs (18 atoms, spin-polarised): 12 s (16 k-points, 5 steps) and 35 s (3×3×3 k-mesh, 7 steps) on 16 vCPUs (Intel Xeon).", "r²SCAN+U single point with band energies, 3 runs (18 atoms, spin-polarised): from 12 s (3×3×3 k-mesh, bands at 12 k-points) to 33 s (128 k-points, bands at 8 k-points) on 16 vCPUs (Intel Xeon), summing to 68 s.", "r²SCAN+U+SOC single point with band energies, 2 runs (18 atoms, 3×3×3 k-mesh): 29 s (with a search for the band edges over many further k-points) and 42 s (bands at 12 k-points) on 16 vCPUs (Intel Xeon).", "Together these used 1.8 vCPU-hours."]}}